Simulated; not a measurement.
{"formula": "Ba2Mg7", "space_group": "R-3m", "property": "orbital make-up of the electronic states", "method": {"name": "r²SCAN, with Löwdin's projections of the states", "program": "our DFT code", "known_error": "In our tests on 61 crystals, our DFT code and VASP agreed within 0.05 eV on a centre and 1 point on a share nine times in ten, but another choice of orbitals often changes a share by 10 to 60% of itself, and typically moves a centre by 0.1 eV, or by 0.3 for an early metal's d and 0.7 for a metal's p."}, "notes": ["Our DFT code projects the states on free atoms' orbitals, made orthogonal by Löwdin's method, and our own script averages over energy, so counts and shares are approximate.", "A shell's centre is the mean energy of the middle 80% of its filled states, over all its element's atoms, and its marks are the means around their 10% and 90% points. Its count includes its share of the bonds, so a formally empty shell has one too.", "Energies are from the Fermi level, and states are counted down to −17 eV. A shell may have gaps between its marks, so its centre is a mean and needn't be a level. Weight in a distant band can pull a mark far out, and the centre too.", "Densities of states are of both spins, and are converged to about 5%, except beside narrow peaks and in dips. Those at the Fermi level are averaged over about 0.1 eV, so beside a steep edge they take in its tail.", "The empty d shell of Ba is projected on for the shares, and not for the counts.", "The d shell of Ba is wide enough to take in part of the neighbours' states, so its weight at the Fermi level can be too high.", "These states are calculated without spin–orbit coupling, which would split Ba 5p."], "caution": "Some of these results are doubtful; see the notes after them.", "values": {"filled_shells": {"Ba 5p": {"electrons_per_atom": 6.0, "centre_eV": -14.04, "lower_mark_eV": -14.3, "upper_mark_eV": -13.9}}, "states_at_the_fermi_level_per_eV_per_atom": 0.68, "mean_states_per_eV_per_atom_in_ranges_from_the_fermi_level": {"−1.5 to 0 eV": 0.56, "−0.3 to 0 eV": 0.81, "0 to 0.3 eV": 0.66, "0 to 1.5 eV": 0.57}, "shares_at_the_fermi_level_percent": {"Ba 5d": 42, "the rest": 58}, "states_at_the_fermi_level_per_eV_per_atom_of_its_element": {"Ba 5d": 1.3}}, "structure": {"cell": {"a": 6.466, "c": 46.175}, "sites": [["Ba", "6c", 0, 0, 0.3483], ["Ba", "6c", 0, 0, 0.4466], ["Mg", "3a", 0, 0, 0], ["Mg", "6c", 0, 0, 0.1126], ["Mg", "6c", 0, 0, 0.2205], ["Mg", "9d", 0.5, 0, 0.5], ["Mg", "18h", 0.1673, 0.8327, 0.7249]], "relaxed_in": "r²SCAN", "starting_structure": "a calculated one from the Alexandria database"}, "ground_state": {"method": "r²SCAN", "program": "our DFT code", "energy_above_hull_meV_per_atom": 17, "magnetic_order": "none"}, "notes_on_the_results": {"notes": ["Within 1.5 eV of the Fermi level the density of states, per eV and atom and averaged over about 0.1 eV, is highest (0.84) at −0.20 eV. Within 1.5 eV of the Fermi level it is lowest (0.42) at −1.25 eV.", "The rest of the states lies in shells that aren't named, such as most elements' outer s, or in no orbital, as between the atoms. At the Fermi level it is so large that the named shells are a poor description. Most metals' empty p shells aren't projected on, so their neighbours' counts and shares take in part of that weight."]}, "run_times": {"this_property": ["Our DFT code, r²SCAN single point with density of states, 2 runs (18 atoms, 7×7×7 k-mesh, 12×12×12 k-mesh for the density of states): 78 to 81 s each on 16 vCPUs (AMD EPYC).", "Of these, the runs added for the analysis of the shells (methods run: r²SCAN) used 21 vCPU-minutes.", "Of these, the runs added for the analysis of the Fermi level (methods run: r²SCAN) used 22 vCPU-minutes.", "A calculation may also rest on runs that weren't added for it."]}}